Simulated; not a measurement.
{"formula": "BaAg2In2", "space_group": "I4/mmm", "property": "Bader charges", "method": {"name": "r²SCAN, with Bader's analysis of the density", "program": "our DFT code", "known_error": "In our tests on over 100 crystals, our DFT code's and VASP's mean charges of an element differed by 0.01 e in the median, and by about 0.3 e at most, in perchlorates, where our DFT code's match a calculation with all the electrons."}, "notes": ["A Bader charge is not an oxidation state: in a salt it's usually smaller, and in an alloy it also counts how the atoms share the space.", "Our own script averages the atoms' charges, and gives any maximum of the density on a bond between two like atoms of a non-metal or metalloid to those atoms.", "Electrons between the atoms, as in an electride, count as an atom's unless the density has a maximum there."], "caution": "The crystal's structure or ground state is in some doubt; see the notes after the results.", "structure": {"cell": {"a": 4.723, "c": 12.114}, "sites": [["Ba", "2a", 0, 0, 0], ["Ag", "4e", 0, 0, 0.3833], ["In", "4d", 0, 0.5, 0.25]], "relaxed_in": "r²SCAN", "starting_structure": "a calculated one from the Open Quantum Materials Database"}, "values": {"mean_charges_e": {"Ba": 1.3, "Ag": -0.66, "In": 0.01}, "mean_basin_volumes_Å3": {"Ba": 28.6, "Ag": 26.8, "In": 26.4}}, "ground_state": {"method": "r²SCAN", "program": "our DFT code", "energy_above_hull_meV_per_atom": 53, "magnetic_order": "none"}, "notes_on_the_results": {"notes": ["The remaining notes are on the crystal's structure and ground state.", "Another structure of this formula, one built by analogy with a form of BaAu₂In₂, in space group Pnma, lies 23 meV per atom below the crystal."]}, "run_times": {"this_property": ["Our DFT code, r²SCAN single point with Bader charges (5 atoms, 800 k-points): 13 s on 4 vCPUs (AMD EPYC)."]}}